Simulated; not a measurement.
{"series": "Reduction of Ti(IV) with n × fluoride, at a net charge of 0, to Ti(III), with no proton", "what_changes": "the number of ligands, n", "about": "These values are gathered from the members' own records, and the series may have further members that aren't given here. A pair of members is compared in the methods that have both. The methods disagree on it if two put it in opposite orders, each by more than any stated margin, and it's otherwise too close to tell if one is within that margin. Signs are counted likewise. A percentage is null where the mean size is within the margin. Agreement between methods doesn't show that they're right.", "quantities": [{"quantity": "standard potential against the hydrogen electrode, in V, with 12 outer waters", "methods_and_checks": ["Single points in def2-TZVPD and SMD water, with any CCSD(T) in a local approximation (DLPNO) and near its basis limit, on B3LYP-D4's structures and vibrations of the lowest forms that a learned potential proposed, at 25 °C. Any CCSD(T) has ωB97M-V's outer waters. All methods share their arrangements, which scatter by about 6 kJ/mol a solute, so small differences between members may be chance. Against 76 potentials that were measured, or follow from measured constants, ωB97M-V's values with 12 outer waters were 0.20 V off on average (34% of their mean size), with a mean error of +0.12. The other methods' average misses were: PBE0-D3(BJ) 0.19, r²SCAN-D4 0.31, CCSD(T) 0.08 (on 12). Between like-charged cases that differ only in the ion or the ligand, the 104 changes were off by 35% of their measured mean size, and 96% of the 83 of 0.2 V or more had the right sign. Within one oxidation state, the 46 changes were off by 14% of their measured mean size, and 100% of the 35 of 0.2 V or more had the right sign. The check of ωB97M-V, whose marks were 0.3 V, 50% and 85%, was passed."], "members": [{"member": "n = 1", "note": "[TiF(OH)₃(H₂O)₂] + e⁻ ⇌ [TiF(OH)₃(H₂O)₂]⁻.", "ωB97M-V": -0.63, "PBE0-D3(BJ)": -0.73, "r²SCAN-D4": -1.22}, {"member": "n = 2", "note": "[TiF₂(OH)₂(H₂O)₂] + e⁻ ⇌ [TiF₂(OH)₂(H₂O)₂]⁻.", "ωB97M-V": -0.47, "PBE0-D3(BJ)": -0.54, "r²SCAN-D4": -1.05}, {"member": "n = 3", "note": "[TiF₃(OH)(H₂O)₂] + e⁻ ⇌ [TiF₃(OH)(H₂O)₂]⁻.", "ωB97M-V": -0.13, "PBE0-D3(BJ)": -0.24, "r²SCAN-D4": -0.78}, {"member": "n = 4", "note": "[TiF₄(H₂O)₂] + e⁻ ⇌ [TiF₄(H₂O)₂]⁻.", "ωB97M-V": 0.04, "PBE0-D3(BJ)": -0.15, "r²SCAN-D4": -0.62}], "agreement": {"margin": 0.05, "all methods": {"on_each_member's_sign": {"agree": 3, "disagree": 0, "too_close_to_tell": 1}, "on_each_pair's_order": {"agree": 6, "disagree": 0}}, "PBE0-D3(BJ) against ωB97M-V": {"on_each_member's_sign": {"agree": 3, "disagree": 0, "too_close_to_tell": 1}, "on_each_pair's_order": {"agree": 6, "disagree": 0}, "mean_difference": -0.118, "mean_absolute_difference_as_percent_of_the_mean_size": 37.0, "mean_absolute_difference_in_changes_between_members_as_percent_of_their_mean_size": 15.7}, "r²SCAN-D4 against ωB97M-V": {"on_each_member's_sign": {"agree": 3, "disagree": 0, "too_close_to_tell": 1}, "on_each_pair's_order": {"agree": 6, "disagree": 0}, "mean_difference": -0.62, "mean_absolute_difference_as_percent_of_the_mean_size": 195.3, "mean_absolute_difference_in_changes_between_members_as_percent_of_their_mean_size": 12.8}}}, {"quantity": "standard potential against the hydrogen electrode, in V, with no outer waters", "methods_and_checks": ["Single points in def2-TZVPD and SMD water, with any CCSD(T) in a local approximation (DLPNO) and near its basis limit, on B3LYP-D4's structures and vibrations of the lowest forms that a learned potential proposed, at 25 °C. Each species' form was chosen by ωB97M-V, allowing for outer waters, and so needn't be its lowest without them, or in another method. Against 76 potentials that were measured, or follow from measured constants, ωB97M-V's values with no outer waters were 0.47 V off on average (83% of their mean size), with a mean error of +0.43. The other methods' average misses were: PBE0-D3(BJ) 0.36, r²SCAN-D4 0.27, LC-ωPBE-D3(BJ) 0.44, CCSD(T) 0.29 (on 12). Between like-charged cases that differ only in the ion or the ligand, the 104 changes were off by 29% of their measured mean size, and 99% of the 83 of 0.2 V or more had the right sign. Within one oxidation state, the 46 changes were off by 18% of their measured mean size, and 100% of the 35 of 0.2 V or more had the right sign. The check of ωB97M-V, whose marks were 0.3 V, 50% and 85%, was missed."], "members": [{"member": "n = 1", "note": "[TiF(OH)₃(H₂O)₂] + e⁻ ⇌ [TiF(OH)₃(H₂O)₂]⁻.", "ωB97M-V": -0.85, "PBE0-D3(BJ)": -1.17, "r²SCAN-D4": -1.6, "LC-ωPBE-D3(BJ)": -0.93}, {"member": "n = 2", "note": "[TiF₂(OH)₂(H₂O)₂] + e⁻ ⇌ [TiF₂(OH)₂(H₂O)₂]⁻.", "ωB97M-V": -0.74, "PBE0-D3(BJ)": -1.06, "r²SCAN-D4": -1.52, "LC-ωPBE-D3(BJ)": -0.82}, {"member": "n = 3", "note": "[TiF₃(OH)(H₂O)₂] + e⁻ ⇌ [TiF₃(OH)(H₂O)₂]⁻.", "ωB97M-V": -0.55, "PBE0-D3(BJ)": -0.87, "r²SCAN-D4": -1.35, "LC-ωPBE-D3(BJ)": -0.63}, {"member": "n = 4", "note": "[TiF₄(H₂O)₂] + e⁻ ⇌ [TiF₄(H₂O)₂]⁻.", "ωB97M-V": -0.33, "PBE0-D3(BJ)": -0.66, "r²SCAN-D4": -1.17, "LC-ωPBE-D3(BJ)": -0.42}], "agreement": {"margin": 0.05, "all methods": {"on_each_member's_sign": {"agree": 4, "disagree": 0}, "on_each_pair's_order": {"agree": 6, "disagree": 0}}, "PBE0-D3(BJ) against ωB97M-V": {"on_each_member's_sign": {"agree": 4, "disagree": 0}, "on_each_pair's_order": {"agree": 6, "disagree": 0}, "mean_difference": -0.323, "mean_absolute_difference_as_percent_of_the_mean_size": 52.2, "mean_absolute_difference_in_changes_between_members_as_percent_of_their_mean_size": 1.7}, "r²SCAN-D4 against ωB97M-V": {"on_each_member's_sign": {"agree": 4, "disagree": 0}, "on_each_pair's_order": {"agree": 6, "disagree": 0}, "mean_difference": -0.792, "mean_absolute_difference_as_percent_of_the_mean_size": 128.3, "mean_absolute_difference_in_changes_between_members_as_percent_of_their_mean_size": 16.6}, "LC-ωPBE-D3(BJ) against ωB97M-V": {"on_each_member's_sign": {"agree": 4, "disagree": 0}, "on_each_pair's_order": {"agree": 6, "disagree": 0}, "mean_difference": -0.0825, "mean_absolute_difference_as_percent_of_the_mean_size": 13.4, "mean_absolute_difference_in_changes_between_members_as_percent_of_their_mean_size": 1.7}}}]}